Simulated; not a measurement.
{"formula": "Y12Ru3In2", "space_group": "I4/mmm", "property": "electric field gradients and quadrupole couplings", "method": {"name": "r²SCAN", "program": "dft", "known_error": "In our tests on 74 crystals, none a known magnet or with a U, 83 quadrupole couplings lay typically 10% from the measured ones, but small ones can be far off, and in four salts with nearly degenerate d orbitals Fe's Mössbauer splittings were mostly 1.6 to 3 times too large."}, "notes": ["The gradients are for atoms at rest. Vzz is the tensor's principal value of largest size. A coupling is the size of eQVzz/h, for the isotope's tabulated quadrupole moment Q (Stone, IAEA, INDC(NDS)-0833, 2021). A site's number counts its element's sites in the structure's order.", "Spin–orbit coupling is left out, which can move the gradients at and beside In. In our tests it moved some heavy elements' by next to nothing, and Bi's in Bi₂Se₃ by over half.", "The gradients are those of the magnetic state, whose order, uneven filling of the orbitals or slight distortion can give a site a gradient or an asymmetry that the structure's symmetry forbids. Where it makes a site's atoms differ, the largest is given. An NQR line leaves out the hyperfine field of that order, which would split it."], "caution": "Some of these results are doubtful; see the notes after them.", "values": {"sites": {"Y1": {"Vzz_1e21_V_per_m2": 5.01, "asymmetry": 0.14}, "Y2": {"Vzz_1e21_V_per_m2": -5.96, "asymmetry": 0.7}, "Ru1": {"Vzz_1e21_V_per_m2": 1.02, "asymmetry": 0.0, "isotope": "101Ru", "quadrupole_coupling_size_MHz": 11.3, "highest_NQR_line_MHz": 3.39}, "Ru2": {"Vzz_1e21_V_per_m2": -9.16, "asymmetry": 0.0, "isotope": "101Ru", "quadrupole_coupling_size_MHz": 102, "highest_NQR_line_MHz": 30.6}, "In": {"Vzz_1e21_V_per_m2": -13.4, "asymmetry": 0.04, "Vzz_axis": "at right angles to c", "isotope": "115In", "quadrupole_coupling_size_MHz": 250, "highest_NQR_line_MHz": 41.7}}}, "structure": {"cell": {"a": 9.742, "c": 9.854}, "sites": [["Y", "8h", 0.318, 0.318, 0], ["Y", "16n", 0, 0.2423, 0.1842], ["Ru", "2a", 0, 0, 0], ["Ru", "4e", 0, 0, 0.3446], ["In", "4c", 0, 0.5, 0]], "relaxed_in": "r²SCAN", "starting_structure": "a guess, made by putting other elements into another crystal's structure, and relaxing or resizing it with learned potentials"}, "ground_state": {"method": "r²SCAN", "program": "dft", "energy_above_hull_meV_per_atom": 8, "magnetic_order": "ferromagnetic", "kind_of_order_is_decided_in_this_method": false}, "notes_on_the_results": {"notes": ["Among the atoms of In, Vzz lies along 2 different directions.", "By Löwdin's projections, In's p orbital along the axis of Vzz holds 0.98 electrons, and the two across it 0.93 each on average. These counts move charge from anions to cations, so they compare only between sites with like neighbours, and to about 0.03 electron. In our tests an imbalance of under 0.2 electron followed the gradient poorly.", "At Y1, Y2, Ru1 and Ru2, a coarser mesh of k-points may change the gradient by up to a quarter, or by 0.04 × 10²¹ V/m² where it is small.", "The remaining notes are on the crystal's structure and ground state.", "The magnetic order is undecided, since the lowest states are too close to rank with confidence. DFT often gives a metal weak moments that the real one lacks, so this one's may not be real."]}, "run_times": {"this_property": ["r²SCAN single point with electric field gradients, 2 runs (17 atoms, spin-polarised): 36 s (192 k-points) and 90 s (8×8×8 k-mesh) on 16 vCPUs (AMD EPYC).", "r²SCAN single point (17 atoms, 192 k-points, spin-polarised): 47 s on 16 vCPUs (AMD EPYC).", "Together these used 46 vCPU-minutes."]}}